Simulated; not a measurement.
{"formula": "MgTi3Se6", "space_group": "P2_1/m", "property": "orbital make-up of the electronic states", "method": {"name": "r²SCAN+rVV10, with Löwdin's projections of the states", "program": "our DFT code", "known_error": "In our tests on 61 crystals, our DFT code and VASP agreed within 0.05 eV on a centre and 1 point on a share nine times in ten, but another choice of orbitals often changes a share by 10 to 60% of itself, and typically moves a centre by 0.1 eV, or by 0.3 for an early metal's d and 0.7 for a metal's p."}, "notes": ["Our DFT code projects the states on free atoms' orbitals, made orthogonal by Löwdin's method, and our own script averages over energy, so counts and shares are approximate.", "A shell's centre is the mean energy of the middle 80% of its filled states, over all its element's atoms, and its marks are the means around their 10% and 90% points. Its count includes its share of the bonds, so a formally empty shell has one too.", "Energies are from the Fermi level, and states are counted down to −17 eV. A shell may have gaps between its marks, so its centre is a mean and needn't be a level. Weight in a distant band can pull a mark far out, and the centre too.", "Densities of states are of both spins, and are converged to about 5%, except beside narrow peaks and in dips. Those at the Fermi level are averaged over about 0.1 eV, so beside a steep edge they take in its tail.", "The rest of the states lies in shells that aren't named, such as most elements' outer s, or in no orbital, as between the atoms. Most metals' empty p shells aren't projected on, so their neighbours' counts and shares take in part of that weight.", "These states are calculated without spin–orbit coupling, which would split Se 4p.", "The remaining notes are on the crystal's structure and ground state.", "Without a U, r²SCAN+rVV10 can turn an insulating sulfide or selenide with moments into a metal, as r²SCAN did GaV₄S₈ in our tests, though most such metals had no gap in HSE06 either.", "r²SCAN+rVV10 can give a metal moments that are too large, or that the real one lacks, and can choose the wrong order."], "caution": "The crystal's structure or ground state is in some doubt; see the notes after the results.", "values": {"filled_shells": {"Ti 3d": {"electrons_per_atom": 2.7, "centre_eV": -2.76, "lower_mark_eV": -6.8, "upper_mark_eV": -0.4}, "Se 4p": {"electrons_per_atom": 4.7, "centre_eV": -3.55, "lower_mark_eV": -5.7, "upper_mark_eV": -1.8}}, "states_at_the_fermi_level_per_eV_per_atom": 0.23, "mean_states_per_eV_per_atom_in_ranges_from_the_fermi_level": {"−1.5 to 0 eV": 0.24, "−0.3 to 0 eV": 0.25, "0 to 0.3 eV": 0.37, "0 to 1.5 eV": 0.89}, "shares_at_the_fermi_level_percent": {"Ti 3d": 82, "Se 4p": 13, "the rest": 5}, "states_at_the_fermi_level_per_eV_per_atom_of_its_element": {"Ti 3d": 0.64, "Se 4p": 0.053}}, "structure": {"cell": {"a": 6.312, "b": 3.646, "c": 18.505, "beta": 90.7}, "sites": [["Mg", "2e", 0.2402, 0.25, 0.0011], ["Ti", "2e", 0.2499, 0.25, 0.4992], ["Ti", "2e", 0.2762, 0.25, 0.1809], ["Ti", "2e", 0.2793, 0.25, 0.8189], ["Se", "2e", 0.5819, 0.25, 0.4204], ["Se", "2e", 0.5839, 0.25, 0.0867], ["Se", "2e", 0.5879, 0.25, 0.7374], ["Se", "2e", 0.9147, 0.25, 0.9098], ["Se", "2e", 0.9166, 0.25, 0.2487], ["Se", "2e", 0.9208, 0.25, 0.5803]], "relaxed_in": "r²SCAN+rVV10", "starting_structure": "a calculated one from the Open Quantum Materials Database"}, "ground_state": {"method": "r²SCAN+rVV10", "program": "our DFT code", "energy_above_hull_meV_per_atom": 82, "magnetic_order": "ferromagnetic", "kind_of_order_is_decided_in_this_method": false}, "notes_on_the_results": {"notes": ["Within 1.5 eV of the Fermi level the density of states, per eV and atom and averaged over about 0.1 eV, is highest (1.43) at +1.10 eV. It stays above half of that from +0.43 to +1.48 eV. Within 1.5 eV of the Fermi level it is lowest (0.16) at −0.75 eV.", "The remaining notes are on the crystal's structure and ground state.", "The crystal's relaxation began in space group P-3m1 with 10 atoms in the primitive cell, and didn't keep that symmetry.", "The magnetic order is undecided, since the lowest states are too close to rank with confidence."]}, "run_times": {"this_property": ["Our DFT code, r²SCAN+rVV10 single point with density of states (40 atoms, 90 k-points, 432-point k-mesh for the density of states, spin-polarised): 20 min on 16 vCPUs (Intel Xeon)."]}}